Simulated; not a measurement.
{"formula": "InGeSe", "space_group": "R-3m", "property": "point defect", "of": {"defect": "I on Se's site"}, "method": {"name": "r²SCAN+rVV10 supercell at one k-point, searched from several starting structures in PBEsol, corrected for its size, and set against HSE06's band edges", "program": "VASP 6.6.1, with our DFT code for the band edges and the permittivity, and pydefect 0.10.1 for the correction", "known_error": "Twenty donors' levels were 0.15 eV from measured ones on average, but the seven deeper than 0.1 eV were 0.4 off and the worst 1.4; formation energies were 0.5 eV off for Schottky and Frenkel pairs, nearly all in halides, and a like calculation of neutral oxygen vacancies was 0.8 eV off."}, "notes": ["Charges from +1 to −1 were calculated, in a supercell of 48 atoms whose images lie 10.6 Å apart. There, at one mean-value k-point, away from Γ, VASP relaxed twelve defect structures with PBEsol, and then, with r²SCAN+rVV10, the best at each charge that the defect held. A relaxation stops, often at its first step in the second functional, once it is predicted to gain under 4 meV more in the first or 8 meV in the second, and that gain is counted. One that runs out of steps may have up to 50 meV left. The size correction (after Kumagai and Oba) uses a static permittivity of 8.6 to 12.0 by axis, from our DFT code's perturbation theory with r²SCAN. That functional gives this crystal a direct gap of only 0.43 eV, so the permittivity is a rough one, from a coarse k-mesh that avoids the points of high symmetry.", "I₂ is taken as no richer than at 1000 K and 1 bar, and all else is at 0 K.", "Only the nearest neighbours are listed, so longer bonds may be left out."], "caution": "The crystal's structure or ground state is in some doubt; see the notes after the results.", "structure": {"cell": {"a": 4.016, "c": 35.146}, "sites": [["In", "6c", 0, 0, 0.2529], ["Ge", "6c", 0, 0, 0.1784], ["Se", "6c", 0, 0, 0.3779]], "relaxed_in": "r²SCAN+rVV10", "starting_structure": "a calculated one from the Alexandria database"}, "values": {"host_band_gap_eV": 0.75, "stable_charges": [1, 0], "transition_levels": [{"charges": "+1/0", "above_valence_band_eV": 0.74, "below_conduction_band_eV": 0.01, "kind": "shallow donor"}], "formation_energy_with_fermi_level_at_valence_band_top_eV": {"+1": 0.35, "0": 1.09, "-1": 2.5}, "formation_energy_with_fermi_level_in_mid_gap_eV": 0.73, "growth_for_these_energies": {"favours_the_defect": "most", "chemical_potentials_from_elements_at_0_K_eV": {"I": -1.06, "Se": -1.31}, "in_equilibrium_with": ["the phases into which the crystal would decompose, in its place", "I₂ gas at 1000 K and 1 bar", "elemental In", "solid InSe from the Materials Project"]}}, "ground_state": {"method": "r²SCAN+rVV10", "program": "our DFT code", "energy_above_hull_meV_per_atom": 6, "magnetic_order": "none"}, "notes_on_the_results": {"notes": ["Aligned by the mean electrostatic potential, HSE06's valence-band top lies 0.15 eV below r²SCAN+rVV10's, and its conduction-band bottom 0.19 eV above r²SCAN+rVV10's, whose gap is 0.41 eV with the supercell's settings. Unless it is said below, a deep level stays put while those edges move, so its depth changes by that edge's shift.", "The level (+1/0) is shallow: no deeper state of its electron was found by a search that began in PBEsol, and a hydrogen-like model with a calculated band mass of 0.086 free-electron masses binds it by roughly 0.01 eV. No negative state was found to be stable in the gap (though the crossing (+1/−1) lies only 0.33 eV inside the conduction band).", "At a charge of +1, it has 3 In at 2.94 Å, where Se had 3 In at 2.64 Å.", "At a charge of −1 it or the atoms near it can rearrange, but the best such structure that was found misses being stable by 0.66 eV where it comes nearest: it has 2 In at 2.89 Å, where Se had 3 In at 2.64 Å (of which 1 In is now 3.57 Å away), and one In atom has moved 1.1 Å away from the defect's site.", "These energies put the crystal 6 meV per atom above its competing phases of other formulas, which is within the functional's error, so it is taken as level with them, which narrows the chemical potentials' range or fixes them.", "The remaining notes are on the crystal's structure and ground state.", "In r²SCAN+rVV10, a gap as narrow as this crystal's is often half the real one, or less."]}, "run_times": {"this_property": ["Our DFT code, r²SCAN single point, 2 runs (6 atoms): 4 s (100 k-points) and 13 s (338 k-points) on 4 vCPUs.", "Our DFT code, r²SCAN single point with band energies, 3 runs (6 atoms): from 6 s (98 k-points, bands at 4 k-points) to 8 s (169 k-points, bands at 88 k-points) on 4 vCPUs, summing to 21 s.", "Our DFT code, HSE06 single point (6 atoms, 98 k-points): 21 s on 16 vCPUs (AMD EPYC).", "Our DFT code, r²SCAN DFPT permittivity and Born charges with their ground state (6 atoms, 64 k-points): 5.1 min on 4 vCPUs (AMD EPYC).", "Our DFT code, r²SCAN DFPT Γ-point phonons with their ground state (6 atoms, 64 k-points): 9.5 min on 4 vCPUs (AMD EPYC).", "pydefect, finite-size charge corrections, 12 runs: 2 to 4 s each on 4 vCPUs (Intel Xeon), summing to 27 s.", "Its runs, timed or not, include those on the perfect crystal, and any on an element, but not those behind its hull of competing phases."]}}